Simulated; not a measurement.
{"formula": "MoCrMnGa", "space_group": "F-43m", "property": "orbital make-up of the electronic states", "method": {"name": "r²SCAN, with Löwdin's projections of the states", "program": "our DFT code", "known_error": "In our tests on 61 crystals, our DFT code and VASP agreed within 0.05 eV on a centre and 1 point on a share nine times in ten, but another choice of orbitals often changes a share by 10 to 60% of itself, and typically moves a centre by 0.1 eV, or by 0.3 for an early metal's d and 0.7 for a metal's p."}, "notes": ["Our DFT code projects the states on free atoms' orbitals, made orthogonal by Löwdin's method, and our own script averages over energy, so counts and shares are approximate.", "A shell's centre is the mean energy of the middle 80% of its filled states, over all its element's atoms, and its marks are the means around their 10% and 90% points. Its count includes its share of the bonds, so a formally empty shell has one too.", "Energies are from the Fermi level, and states are counted down to −12 eV, or −17 for Mo 4d, Cr 3d, Ga 4s and Ga 4p. A shell may have gaps between its marks, so its centre is a mean and needn't be a level. Weight in a distant band can pull a mark far out, and the centre too.", "Densities of states are of both spins, and are converged to about 5%, except beside narrow peaks and in dips. Those at the Fermi level are averaged over about 0.1 eV, so beside a steep edge they take in its tail.", "The rest of the states lies in shells that aren't named, such as most elements' outer s, or in no orbital, as between the atoms. Most metals' empty p shells aren't projected on, so their neighbours' counts and shares take in part of that weight.", "The remaining notes are on the crystal's structure and ground state.", "r²SCAN puts the magnetic metals Cr, Fe and Co too low in energy beside many of their compounds, so one that has been made can seem unstable, most of all where that element is among its competing phases.", "r²SCAN can give a metal moments that are too large, or that the real one lacks, and can choose the wrong order."], "values": {"filled_shells": {"Mo 4d": {"electrons_per_atom": 5.4, "centre_eV": -2.7, "lower_mark_eV": -4.8, "upper_mark_eV": -1.0}, "Cr 3d": {"electrons_per_atom": 5.0, "centre_eV": -2.17, "lower_mark_eV": -4.2, "upper_mark_eV": -0.6}, "Mn 3d": {"electrons_per_atom": 5.6, "centre_eV": -2.89, "lower_mark_eV": -4.4, "upper_mark_eV": -0.9}, "Ga 4s": {"electrons_per_atom": 1.1, "centre_eV": -7.68, "lower_mark_eV": -8.9, "upper_mark_eV": -3.5}, "Ga 4p": {"electrons_per_atom": 2.7, "centre_eV": -3.43, "lower_mark_eV": -5.5, "upper_mark_eV": -0.9}}, "states_at_the_fermi_level_per_eV_per_atom": 0.87, "mean_states_per_eV_per_atom_in_ranges_from_the_fermi_level": {"−1.5 to 0 eV": 0.56, "−0.3 to 0 eV": 0.76, "0 to 0.3 eV": 0.62, "0 to 1.5 eV": 0.84}, "shares_at_the_fermi_level_percent": {"Mo 4d": 29, "Cr 3d": 27, "Mn 3d": 25, "Ga 4p": 11, "Ga 4s": 1, "the rest": 7}, "states_at_the_fermi_level_per_eV_per_atom_of_its_element": {"Mo 4d": 1.01, "Cr 3d": 0.96, "Mn 3d": 0.87, "Ga 4s": 0.031, "Ga 4p": 0.39}}, "structure": {"cell": {"a": 6.136}, "sites": [["Mo", "4a", 0, 0, 0], ["Cr", "4c", 0.25, 0.25, 0.25], ["Mn", "4d", 0.75, 0.75, 0.75], ["Ga", "4b", 0.5, 0.5, 0.5]], "relaxed_in": "r²SCAN", "starting_structure": "a calculated one from the Open Quantum Materials Database"}, "ground_state": {"method": "r²SCAN", "program": "our DFT code", "energy_above_hull_meV_per_atom": 176, "magnetic_order": "ferrimagnetic"}, "notes_on_the_results": {"notes": ["Within 1.5 eV of the Fermi level the density of states, per eV and atom and averaged over about 0.1 eV, is highest (1.66) at +1.40 eV. Within 1.5 eV of the Fermi level it is lowest (0.28) at −1.05 eV."]}, "run_times": {"this_property": ["Our DFT code, r²SCAN single point with density of states (4 atoms, 10×10×10 k-mesh, 19×19×19 k-mesh for the density of states, spin-polarised): 58 s on 4 vCPUs (Intel Xeon)."]}}